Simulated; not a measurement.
{"material": "amorphous SiO₂/largely crystalline HfO₂ with an oxide layer of 50% In and 50% Mo", "family": "dipole layers between amorphous silica and largely crystalline hafnia", "design": {"dopant": "Mo", "codopant": "In", "share": 50}, "added_cations_1e14_per_cm2": {"In": 3.63, "Mo": 3.63}, "method": "Learned potentials made this structure. NEP89 quenched the two films, and PET-MAD relaxed them, and then, with every mass set to 25 u, melted the middle of the stack at 5000 K, held it at 3200 K for 4.5 ps, cooled it to 1400 K in 9 ps and then to 100 K, and relaxed it. r²SCAN at 500 eV (PAW, Γ point, dipole correction) then relaxed it for up to 12 steps, towards 0.12 eV/Å. Atoms tagged 0 stayed where the potentials put them, and those tagged 2 moved as one body. The undoped stacks' and crystalline oxides' values were calculated beforehand in the DFT code, with the same PAW files. A threshold shift is the vacuum step of a blank, which is the same stack with a layer of HfO₂, less this stack's.", "check_against_measurements": "This method missed its check: for six elements, differences between mean shifts were 0.32 V off, where 0.25 was allowed and predicting no change gives 0.44. That supports a large change's direction, and not its size. The other quantities are unchecked. No measured shift was compared for In. No measured shift was compared for Mo.", "limits": "There is no silicon channel, gate metal or fixed charge, and the layer was put at the interface by hand. The potentials have no explicit long-range electrostatics. PET-MAD's energies favour large dipoles more than r²SCAN's do, so it probably exaggerates differences between layers. The slab's free faces can set its gap. The melt's height is fixed by an assumed volume for each oxide, which the added thickness mostly repeats.", "note": "This is one small glass. Its step scatters from glass to glass by 0.6 to 1.2 V, depending on the layer, so only the mean of many is a prediction. A state's shares are as the DFT code divides it among the atoms, and another division would give other shares.", "zero_of_the_shifts": "The blank only adds HfO₂ to HfO₂, which should shift nothing, yet its vacuum step lies 0.26 ± 0.05 V from that of the stack with no layer, for an unknown cause. So the zero of these shifts is unsure by about that much, and those from the blank were mostly more negative than the measured ones. This layer's mean shift is negative from the blank and positive from the stack with no layer, so the calculation doesn't show which way it moves a threshold.", "threshold_shift_of_all_cells_V": {"mean": -0.236, "standard_error": 0.079, "cells": 126, "mean_from_the_stack_with_no_layer": 0.022}, "r2SCAN": {"vacuum_step_hafnia_less_silica_eV": 0.757, "slab_gap_eV": 2.234, "highest_filled_state_shares": {"O": 0.95, "Si": 0.0, "Hf": 0.04, "In": 0.0, "Mo": 0.0}, "lowest_empty_state_shares": {"O": 0.51, "Si": 0.05, "Hf": 0.0, "In": 0.37, "Mo": 0.07}, "threshold_shift_V": -2.579, "largest_force_left_eV_per_angstrom": 0.084, "dopants": {"In": {"effective_coordination_number": 4.27, "oxygen_bond_angstrom": 2.104, "share_of_its_oxygens_on_Si": 0.19, "share_of_its_oxygens_on_Hf": 0.25}, "Mo": {"effective_coordination_number": 4.16, "oxygen_bond_angstrom": 1.793, "share_of_its_oxygens_on_Si": 0.0, "share_of_its_oxygens_on_Hf": 0.44}}, "Si_O_Si_bridges": 47, "oxygens_on_one_Si": 2, "O_O_bonds": 0}, "structure_from_the_learned_potentials": {"cell_angstrom": [10.5, 10.5, 30.0], "elements": "O O Si O O O O O O Si Si Si Si O O Si O Si O O O Si Si O O Si O O Si O O O O Si O Si Si O O Si O O O O O O O O Si O O O Si O O O O Si Si Si Si O Si Si O O O O O Si O O Hf O O Hf O Hf Hf O O O Hf Hf O O Hf O Hf O Hf O O O Hf O Hf O O O O O Hf O O O O O O O O O O O O O O O O Hf O O Hf Hf O O O Hf O O Hf Hf O O O Hf O O Hf Hf O Hf Hf Hf O O O O O O O In In O O O O In O Mo O Mo O Mo Mo O O O O In", "tags": "11001001010010001110111011101010100111100110100101100101011000010011101021212121212121112222221211111221222211121111211111121122221122221221212211111111111111111111111111", "positions_angstrom": [[0.272, 2.576, 12.445], [4.361, 8.872, 9.833], [0.344, 5.976, 6.241], [9.718, 9.804, 5.43], [4.091, 3.515, 10.644], [4.152, 6.838, 7.928], [7.251, 0.693, 5.314], [9.82, 4.478, 10.823], [0.529, 8.757, 7.548], [7.156, 9.672, 11.404], [0.458, 9.596, 8.92], [3.5, 6.407, 6.501], [6.808, 5.925, 10.335], [6.832, 5.11, 6.791], [0.654, 3.058, 7.973], [5.507, 4.121, 6.659], [7.07, 10.009, 9.822], [9.869, 8.537, 11.357], [7.761, 6.028, 9.022], [6.113, 8.684, 7.934], [1.703, 2.358, 10.312], [5.395, 3.321, 9.711], [9.383, 5.686, 11.819], [4.323, 5.068, 6.044], [9.456, 5.03, 13.292], [2.036, 9.477, 11.528], [5.028, 4.817, 12.898], [5.189, 3.599, 8.167], [0.538, 2.072, 9.233], [5.562, 2.706, 5.787], [7.762, 6.0, 11.68], [8.28, 10.356, 7.517], [7.33, 0.564, 12.185], [6.818, 10.139, 8.2], [4.544, 0.043, 5.398], [1.792, 2.043, 11.909], [4.321, 3.539, 12.275], [5.82, 8.993, 12.024], [9.735, 9.12, 9.845], [5.759, 1.071, 5.951], [3.595, 9.379, 7.548], [5.497, 6.825, 10.677], [6.186, 1.968, 10.172], [9.48, 6.137, 7.171], [2.756, 3.116, 12.732], [8.721, 3.647, 7.521], [3.735, 7.748, 5.539], [1.753, 9.349, 9.926], [0.486, 8.895, 5.914], [9.641, 2.042, 10.103], [10.202, 6.958, 11.351], [1.92, 6.02, 6.719], [4.563, 8.34, 8.352], [7.991, 2.972, 11.985], [1.916, 9.595, 5.469], [6.415, 4.396, 10.311], [0.292, 7.362, 5.345], [4.69, 8.182, 11.23], [6.7, 1.945, 11.729], [8.717, 0.44, 6.046], [3.476, 9.358, 5.92], [0.119, 4.393, 5.762], [10.071, 3.192, 6.756], [9.521, 2.989, 11.4], [9.642, 1.796, 6.044], [0.574, 0.648, 8.544], [3.242, 8.438, 11.982], [2.33, 0.525, 12.02], [5.38, 2.31, 12.597], [8.234, 5.179, 7.658], [8.386, 8.764, 11.923], [5.866, 0.78, 7.547], [6.587, 5.837, 23.16], [8.307, 8.081, 18.953], [4.838, 6.95, 22.868], [6.601, 6.832, 19.28], [6.586, 4.464, 24.632], [4.648, 4.431, 20.579], [1.34, 3.173, 24.26], [6.57, 8.219, 20.84], [3.089, 4.464, 24.63], [6.531, 0.335, 20.96], [8.338, 8.424, 24.255], [3.148, 1.728, 19.344], [1.341, 9.679, 22.673], [1.314, 0.748, 19.358], [8.571, 4.356, 20.602], [2.132, 3.414, 18.654], [3.087, 5.837, 23.157], [3.088, 9.714, 24.632], [10.088, 0.59, 23.156], [10.088, 4.467, 24.632], [3.088, 2.023, 24.686], [6.588, 7.273, 24.684], [1.329, 9.511, 20.467], [1.34, 4.428, 22.676], [10.059, 6.973, 19.27], [10.138, 5.663, 21.032], [6.725, 1.991, 17.239], [3.046, 3.01, 20.933], [3.08, 8.334, 20.439], [8.336, 4.428, 22.677], [8.338, 3.173, 24.259], [1.158, 8.27, 18.805], [10.088, 2.025, 24.684], [3.087, 7.273, 24.682], [4.838, 1.702, 22.869], [10.088, 7.276, 24.683], [6.572, 5.321, 20.944], [3.044, 5.582, 21.107], [1.313, 5.732, 19.175], [8.336, 9.678, 22.672], [9.944, 0.36, 20.973], [10.306, 3.089, 20.617], [4.801, 0.32, 18.865], [3.217, 0.326, 20.971], [8.338, 6.953, 22.868], [8.003, 2.704, 19.722], [4.688, 5.81, 19.136], [6.591, 1.454, 19.207], [4.557, 6.892, 14.949], [5.082, 2.811, 19.455], [9.917, 1.589, 19.185], [6.588, 0.588, 23.159], [7.144, 3.061, 14.591], [5.11, 0.776, 15.354], [10.087, 9.716, 24.625], [1.339, 8.423, 24.256], [4.838, 9.675, 22.674], [1.34, 1.705, 22.869], [8.334, 9.43, 20.518], [1.466, 4.266, 20.575], [4.839, 4.426, 22.674], [6.589, 2.023, 24.685], [6.589, 9.714, 24.63], [4.838, 8.421, 24.258], [3.361, 8.243, 16.96], [8.338, 1.704, 22.868], [3.088, 0.588, 23.16], [3.094, 7.129, 18.647], [1.338, 6.953, 22.867], [4.834, 9.391, 20.505], [10.087, 5.839, 23.16], [4.839, 3.172, 24.258], [8.365, 5.628, 19.13], [5.089, 8.266, 18.781], [10.286, 5.981, 17.223], [6.258, 8.93, 16.011], [10.417, 0.847, 17.148], [6.419, 6.357, 17.17], [10.094, 8.353, 20.794], [0.96, 4.487, 13.904], [4.577, 9.882, 16.973], [0.581, 9.185, 12.206], [1.313, 9.21, 15.547], [8.306, 0.286, 18.959], [2.476, 5.839, 17.039], [7.049, 4.792, 13.516], [10.181, 3.434, 18.063], [6.119, 7.206, 15.663], [7.317, 6.587, 14.469], [1.317, 0.389, 16.143], [4.672, 3.503, 15.941], [0.898, 4.611, 17.412], [5.883, 2.341, 15.709], [1.1, 3.845, 15.793], [2.844, 0.746, 17.136], [1.71, 6.314, 13.765], [1.351, 1.354, 14.728], [2.387, 7.229, 15.422]]}, "structure_after_r2SCAN": {"cell_angstrom": [10.5, 10.5, 30.0], "elements": "O O Si O O O O O O Si Si Si Si O O Si O Si O O O Si Si O O Si O O Si O O O O Si O Si Si O O Si O O O O O O O O Si O O O Si O O O O Si Si Si Si O Si Si O O O O O Si O O Hf O O Hf O Hf Hf O O O Hf Hf O O Hf O Hf O Hf O O O Hf O Hf O O O O O Hf O O O O O O O O O O O O O O O O Hf O O Hf Hf O O O Hf O O Hf Hf O O O Hf O O Hf Hf O Hf Hf Hf O O O O O O O In In O O O O In O Mo O Mo O Mo Mo O O O O In", "tags": "11001001010010001110111011101010100111100110100101100101011000010011101021212121212121112222221211111221222211121111211111121122221122221221212211111111111111111111111111", "positions_angstrom": [[0.205, 2.507, 12.442], [4.355, 8.867, 9.826], [0.344, 5.976, 6.241], [9.718, 9.804, 5.43], [4.062, 3.538, 10.636], [4.152, 6.838, 7.928], [7.251, 0.693, 5.314], [9.777, 4.464, 10.889], [0.529, 8.757, 7.548], [7.126, 9.675, 11.405], [0.458, 9.596, 8.92], [3.5, 6.407, 6.501], [6.8, 5.914, 10.358], [6.832, 5.11, 6.791], [0.654, 3.058, 7.973], [5.507, 4.121, 6.659], [7.061, 10.015, 9.817], [9.845, 8.509, 11.351], [7.758, 6.009, 9.03], [6.113, 8.684, 7.934], [1.666, 2.342, 10.339], [5.373, 3.325, 9.722], [9.335, 5.664, 11.891], [4.323, 5.068, 6.044], [9.391, 5.029, 13.371], [2.015, 9.47, 11.53], [4.973, 4.804, 12.911], [5.189, 3.599, 8.167], [0.521, 2.073, 9.246], [5.562, 2.706, 5.787], [7.72, 5.991, 11.719], [8.28, 10.356, 7.517], [7.279, 0.56, 12.191], [6.818, 10.139, 8.2], [4.544, 0.043, 5.398], [1.738, 2.029, 11.951], [4.265, 3.532, 12.279], [5.791, 8.991, 12.013], [9.738, 9.074, 9.824], [5.759, 1.071, 5.951], [3.595, 9.379, 7.548], [5.48, 6.816, 10.672], [6.154, 1.967, 10.176], [9.48, 6.137, 7.171], [2.713, 3.108, 12.733], [8.721, 3.647, 7.521], [3.735, 7.748, 5.539], [1.749, 9.35, 9.922], [0.486, 8.895, 5.914], [9.602, 2.06, 10.072], [10.155, 6.93, 11.392], [1.92, 6.02, 6.719], [4.563, 8.34, 8.352], [7.953, 2.945, 12.003], [1.916, 9.595, 5.469], [6.404, 4.389, 10.31], [0.292, 7.362, 5.345], [4.669, 8.169, 11.226], [6.653, 1.946, 11.744], [8.717, 0.44, 6.046], [3.476, 9.358, 5.92], [0.119, 4.393, 5.762], [10.071, 3.192, 6.756], [9.476, 2.957, 11.413], [9.642, 1.796, 6.044], [0.574, 0.648, 8.544], [3.217, 8.416, 11.96], [2.302, 0.512, 12.028], [5.313, 2.29, 12.577], [8.234, 5.179, 7.658], [8.363, 8.771, 11.898], [5.866, 0.78, 7.547], [6.456, 5.85, 23.321], [8.182, 8.114, 19.118], [4.708, 6.963, 23.03], [6.481, 6.865, 19.448], [6.455, 4.477, 24.793], [4.525, 4.464, 20.746], [1.209, 3.186, 24.421], [6.442, 8.231, 21.007], [2.958, 4.477, 24.792], [6.398, 0.36, 21.098], [8.208, 8.436, 24.417], [3.025, 1.766, 19.539], [1.21, 9.692, 22.834], [1.201, 0.768, 19.492], [8.436, 4.376, 20.757], [2.009, 3.457, 18.806], [2.956, 5.85, 23.318], [2.957, 9.727, 24.793], [9.958, 0.603, 23.317], [9.957, 4.48, 24.794], [2.958, 2.036, 24.848], [6.458, 7.286, 24.846], [1.202, 9.538, 20.626], [1.209, 4.441, 22.837], [9.934, 7.0, 19.434], [10.01, 5.675, 21.181], [6.571, 1.924, 17.344], [2.91, 3.031, 21.097], [2.964, 8.36, 20.587], [8.206, 4.441, 22.838], [8.208, 3.186, 24.421], [1.037, 8.29, 18.968], [9.958, 2.038, 24.845], [2.957, 7.286, 24.844], [4.708, 1.715, 23.03], [9.958, 7.289, 24.845], [6.446, 5.343, 21.098], [2.915, 5.604, 21.256], [1.189, 5.755, 19.332], [8.206, 9.691, 22.833], [9.83, 0.376, 21.116], [10.171, 3.106, 20.754], [4.649, 0.362, 19.009], [3.09, 0.348, 21.13], [8.207, 6.966, 23.029], [7.865, 2.746, 19.831], [4.569, 5.848, 19.297], [6.466, 1.479, 19.354], [4.44, 6.9, 15.075], [4.966, 2.836, 19.634], [9.8, 1.608, 19.332], [6.457, 0.6, 23.32], [6.98, 3.051, 14.66], [4.946, 0.778, 15.424], [9.957, 9.729, 24.787], [1.209, 8.436, 24.417], [4.707, 9.688, 22.836], [1.209, 1.718, 23.03], [8.209, 9.456, 20.682], [1.328, 4.294, 20.75], [4.708, 4.439, 22.835], [6.458, 2.036, 24.846], [6.458, 9.727, 24.792], [4.708, 8.434, 24.419], [3.262, 8.239, 17.126], [8.207, 1.717, 23.029], [2.957, 0.6, 23.321], [2.961, 7.138, 18.825], [1.207, 6.966, 23.028], [4.711, 9.418, 20.674], [9.957, 5.852, 23.321], [4.708, 3.185, 24.419], [8.234, 5.654, 19.283], [4.99, 8.324, 18.931], [10.184, 5.999, 17.388], [6.124, 8.97, 16.121], [10.312, 0.878, 17.239], [6.287, 6.411, 17.297], [9.968, 8.374, 20.952], [0.858, 4.525, 14.1], [4.451, 9.899, 17.14], [0.552, 9.177, 12.186], [1.205, 9.217, 15.662], [8.19, 0.314, 19.114], [2.354, 5.846, 17.182], [6.954, 4.82, 13.647], [10.047, 3.461, 18.221], [5.999, 7.245, 15.786], [7.198, 6.616, 14.578], [1.189, 0.418, 16.206], [4.545, 3.475, 16.075], [0.782, 4.618, 17.58], [5.746, 2.312, 15.813], [0.955, 3.828, 15.95], [2.706, 0.747, 17.19], [1.622, 6.334, 13.912], [1.218, 1.356, 14.761], [2.271, 7.25, 15.597]]}, "run_times": ["melt and quench of 2 cells with the learned potential PET-MAD, 64 runs (170 atoms): 1,964 to 9,350 s each on 4 vCPUs (AMD EPYC, Intel Xeon).", "r²SCAN relaxation, 128 runs (170 atoms): 116 to 1,309 s each on 16 vCPUs (AMD EPYC, Intel Xeon).", "HSE06 single point, 4 runs (170 atoms): 805 to 995 s each on 16 vCPUs (Intel Xeon)."]}